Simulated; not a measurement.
{"formula": "C3H5CdCl3N2", "space_group": "C2/c", "property": "band gap", "method": {"name": "HSE06, without phonons or spin–orbit coupling, but for the values that name the coupling", "program": "dft"}, "notes": ["HSE06's band edges were sought on its k-mesh, at points where the ground state's bands lie at or near their edges, and where its own levels pointed to a narrower gap. So a place that symmetry doesn't fix is usually taken from those bands, and is only rough.", "Coordinates of k are in the reciprocal axes of the conventional cell."], "structure": {"cell": {"a": 22.792, "b": 3.833, "c": 20.688, "beta": 121.9}, "sites": [["Cd", "8f", 0.2072, 0.0439, 0.2994], ["C", "8f", 0.0145, 0.3982, 0.427], ["C", "8f", 0.0815, 0.3059, 0.4832], ["C", "8f", 0.1236, 0.5697, 0.9583], ["N", "8f", 0.0174, 0.4313, 0.8724], ["N", "8f", 0.0832, 0.4125, 0.8915], ["H", "8f", 0.0214, 0.3187, 0.6776], ["H", "8f", 0.035, 0.3549, 0.0791], ["H", "8f", 0.0987, 0.167, 0.5356], ["H", "8f", 0.0946, 0.2927, 0.8546], ["H", "8f", 0.1786, 0.4165, 0.4833], ["Cl", "8f", 0.0829, 0.0311, 0.2667], ["Cl", "8f", 0.1724, 0.4599, 0.6913], ["Cl", "8f", 0.244, 0.4553, 0.8984]], "relaxed_in": "r²SCAN+rVV10", "starting_structure": "a measured one from the Crystallography Open Database"}, "values": {"band_gap_eV": 5.27, "gap_type": "indirect", "valence_top_at": "near k = (1, 0.18, 0)", "conduction_bottom_at": "zone-boundary point k = (1, 0, 0)", "least_direct_gap_eV": 5.33, "least_direct_gap_at": "zone-boundary point k = (1, 0, 0)", "band_gap_with_spin_orbit_eV": 5.26}, "ground_state": {"method": "r²SCAN+rVV10", "program": "dft", "energy_above_hull_meV_per_atom": 194, "band_gap_eV": 4.31, "magnetic_order": "none"}, "notes_on_the_results": {"notes": ["At their nearest, the two edges' k-points lie 0.30 Å⁻¹ apart.", "The gap with spin–orbit coupling is HSE06's, less the 0.01 eV that the coupling takes from the gap in r²SCAN on this structure."], "on_the_method": {"known_error": "In our tests on ten ionic halides to which it gave 4 to 6 eV, HSE06 was 1.1 to 2.6 eV narrower than the measured band gap."}}, "run_times": {"this_property": ["HSE06 single point with band energies (56 atoms, 12 k-points, bands at 4 k-points): 41 s on 32 vCPUs (AMD EPYC).", "r²SCAN single point, 2 runs (56 atoms): 9 s (12 k-points) and 16 s (60 k-points) on 16 vCPUs (AMD EPYC).", "r²SCAN single point with band energies, 3 runs (56 atoms, 12 k-points): from 13 s (bands at 15 k-points) to 24 s (bands at 46 k-points) on 16 vCPUs (AMD EPYC), summing to 60 s.", "r²SCAN+SOC single point with band energies (56 atoms, 12 k-points, with a search for the band edges over many further k-points): 32 s on 16 vCPUs (AMD EPYC).", "Together these used 53 vCPU-minutes.", "Of these, the runs added for a study of the band edges with spin–orbit coupling (methods run: r²SCAN, r²SCAN+SOC) used 31 vCPU-minutes.", "A calculation may also rest on runs that weren't added for it."]}}